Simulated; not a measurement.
{"formula": "Cs2BiCuCl6", "space_group": "Fm-3m", "property": "Bader charges", "method": {"name": "r²SCAN+rVV10, with Bader's analysis of the density", "program": "our DFT code", "known_error": "In our tests on over 100 crystals, our DFT code's and VASP's mean charges of an element differed by 0.01 e in the median, and by about 0.3 e at most, in perchlorates, where our DFT code's match a calculation with all the electrons."}, "notes": ["A Bader charge is not an oxidation state: in a salt it's usually smaller, and in an alloy it also counts how the atoms share the space.", "Our own script averages the atoms' charges, and gives any maximum of the density on a bond between two like atoms of a non-metal or metalloid to those atoms.", "The values leave out spin–orbit coupling.", "The remaining notes are on the crystal's structure and ground state.", "r²SCAN binds monovalent Cu in halides too weakly against divalent Cu and the metal, by 0.3 to 0.5 eV for each Cu atom in our tests against measurement. So it makes the real CuCl, CuBr and CuI unstable, and halides with less Cu too stable.", "r²SCAN+rVV10 puts Cu's and Ag's filled d levels too high, so such a compound's gap is typically 1 to 2 eV too narrow, and can close.", "With spin–orbit coupling a gap in r²SCAN+rVV10 is usually too narrow, so it needn't be nearer the real one than the gap without."], "values": {"mean_charges_e": {"Cs": 0.88, "Bi": 1.65, "Cu": 0.77, "Cl": -0.7}, "mean_basin_volumes_Å3": {"Cs": 36.4, "Bi": 20.3, "Cu": 11.7, "Cl": 29.5}}, "structure": {"cell": {"a": 10.408}, "sites": [["Cs", "8c", 0.25, 0.25, 0.25], ["Bi", "4a", 0, 0, 0], ["Cu", "4b", 0.5, 0.5, 0.5], ["Cl", "24e", 0.261, 0, 0]], "relaxed_in": "r²SCAN+rVV10", "starting_structure": "a calculated one from the Materials Project"}, "ground_state": {"method": "r²SCAN+rVV10", "program": "our DFT code", "energy_above_hull_meV_per_atom": 2, "magnetic_order": "none"}, "run_times": {"this_property": ["Our DFT code, r²SCAN+rVV10 single point with Bader charges (10 atoms, 5×5×5 k-mesh): 23 s on 4 vCPUs (Intel Xeon)."]}}